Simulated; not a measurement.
{"formula": "HgCd2SeS2", "space_group": "Cmc2_1", "property": "point defect", "of": {"defect": "La on Hg's site"}, "method": {"name": "r²SCAN+rVV10 supercell at one k-point, searched from several starting structures in PBEsol, corrected for its size, and set against HSE06's band edges", "program": "VASP 6.6.1, with our DFT code for the band edges and the permittivity, and pydefect 0.10.1 for the correction"}, "notes": ["Charges from +1 to −1 were calculated, in a supercell of 48 atoms whose images lie 10.0 Å apart. There, at one mean-value k-point, away from Γ, VASP relaxed eleven defect structures with PBEsol, and then, with r²SCAN+rVV10, the best at each charge that the defect held. A relaxation stops, often at its first step in the second functional, once it is predicted to gain under 4 meV more in the first or 8 meV in the second, and that gain is counted. One that runs out of steps may have up to 50 meV left. The size correction (after Kumagai and Oba) uses a static permittivity of 11.2 to 13.3 by axis.", "Only the nearest neighbours are listed, so longer bonds may be left out.", "The remaining notes are on the crystal's structure and ground state.", "Without spin–orbit coupling, a narrow gap in r²SCAN+rVV10 of a compound of Sb, Te, Hg or Tl can be too wide as well as too narrow."], "structure": {"cell": {"a": 12.623, "b": 7.278, "c": 6.87}, "sites": [["Hg", "4a", 0, 0.1774, 0], ["Cd", "8b", 0.1722, 0.3383, 0.4831], ["Se", "4a", 0, 0.1718, 0.6115], ["S", "8b", 0.1696, 0.3363, 0.114]], "relaxed_in": "r²SCAN+rVV10", "starting_structure": "a calculated one from the Alexandria database"}, "values": {"host_band_gap_eV": 1.39, "stable_charges": [1, 0], "transition_levels": [{"charges": "+1/0", "above_valence_band_eV": 1.38, "below_conduction_band_eV": 0.01, "kind": "shallow donor"}], "formation_energy_with_fermi_level_at_valence_band_top_eV": {"+1": 0.06, "0": 1.44, "-1": 3.45}, "formation_energy_with_fermi_level_in_mid_gap_eV": 0.76, "growth_for_these_energies": {"favours_the_defect": "most", "chemical_potentials_from_elements_at_0_K_eV": {"La": -5.41, "Hg": 0.0}, "in_equilibrium_with": ["the phases into which the crystal would decompose, in its place", "elemental Hg", "solid CdS from the Materials Project", "solid HgSe from the Materials Project", "solid CdSe from the Materials Project", "solid La₂S₃ from the Materials Project"]}}, "ground_state": {"method": "r²SCAN+rVV10", "program": "our DFT code", "energy_above_hull_meV_per_atom": 29, "magnetic_order": "none"}, "notes_on_the_results": {"notes": ["Aligned by the mean electrostatic potential, HSE06's valence-band top lies 0.32 eV below r²SCAN+rVV10's, and its conduction-band bottom 0.27 eV above r²SCAN+rVV10's, whose gap is 0.80 eV with the supercell's settings. These values leave out spin–orbit coupling, which narrows the ground state's gap by 0.03 eV. Unless it is said below, a deep level stays put while those edges move, so its depth changes by that edge's shift.", "The level (+1/0) is shallow: no deeper state of its electron was found by a search that began in PBEsol, and a hydrogen-like model with a calculated band mass of 0.11 free-electron masses binds it by roughly 0.011 eV. No negative state was found to be stable in the gap (though the crossing (+1/−1) lies only 0.30 eV inside the conduction band).", "At a charge of +1, it has 2 S at 2.72 Å and 3 Se at 2.85 to 3.26 Å, where Hg had 2 S at 2.56 Å and 2 Se at 2.66 Å, and lies 0.7 Å off the site.", "At a charge of −1 it or the atoms near it can rearrange, but the best such structure that was found misses being stable by 0.62 eV where it comes nearest: it has 2 S at 2.77 Å and 4 Se at 2.96 to 3.13 Å, where Hg had 2 S at 2.56 Å and 2 Se at 2.66 Å, and lies 0.7 Å off the site, and one Se atom has moved 1.6 Å towards the defect's site.", "These energies put the crystal 29 meV per atom above its competing phases of other formulas, which is within the functional's error, so it is taken as level with them, which narrows the chemical potentials' range or fixes them.", "Where La has a partly filled d or f shell, its levels are less sure, since r²SCAN misplaces such a shell. At a charge of −1 the extra electrons spread widely from each of the search's usual starting structures that settled in PBEsol, whose conduction band lies too low. So four distorted starting structures were relaxed again at a k-point where that band lies 0.90 eV higher. The lowest structure that kept those electrons localised was relaxed in r²SCAN+rVV10 at the usual k-point, and kept them there too."], "on_the_method": {"known_error": "Twenty donors' levels were 0.15 eV from measured ones on average, but the seven deeper than 0.1 eV were 0.4 off and the worst 1.4; formation energies were 0.5 eV off for Schottky and Frenkel pairs, nearly all in halides, and a like calculation of neutral oxygen vacancies was 0.8 eV off."}}, "run_times": {"this_property": ["Our DFT code, r²SCAN single point, 2 runs (12 atoms): 14 s (36 k-points) and 27 s (120 k-points) on 4 vCPUs (AMD EPYC).", "Our DFT code, r²SCAN single point with band energies (12 atoms, 72 k-points, bands at 84 k-points): 18 s on 16 vCPUs (AMD EPYC).", "Our DFT code, r²SCAN single point with band energies (12 atoms, 72 k-points, bands at 4 k-points): 24 s on 4 vCPUs (AMD EPYC).", "Our DFT code, HSE06 single point (12 atoms, 60 k-points): 1.8 min on 16 vCPUs (AMD EPYC).", "Our DFT code, r²SCAN single point with band energies (12 atoms, 64 k-points, bands at 4 k-points): 17 s on 4 vCPUs (AMD EPYC).", "Our DFT code, r²SCAN DFPT Γ-point phonons, permittivity and Born charges with their ground state (12 atoms, 72 k-points, further k-points of its own for the field's response): 1.8 min on 16 vCPUs (AMD EPYC).", "pydefect, finite-size charge corrections, 11 runs: 2 to 3 s each on 4 vCPUs (Intel Xeon), summing to 23 s.", "Its runs, timed or not, include those on the perfect crystal, and any on an element, but not those behind its hull of competing phases."]}}